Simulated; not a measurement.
{"formula": "BiScWO6", "space_group": "P-31c", "property": "band gap", "method": {"name": "HSE06, without phonons or spin–orbit coupling, but for the values that name the coupling", "program": "dft", "known_error": "In our tests on 25 oxides of early transition metals to which it gave 2 to 4 eV, HSE06 missed the measured gap, mostly an edge of absorption, by 0.4 eV on average, and was usually too wide."}, "notes": ["The change that spin–orbit coupling makes to the gap is from HSE06 made self-consistent with it."], "structure": {"cell": {"a": 5.317, "c": 9.769}, "sites": [["Bi", "2b", 0, 0, 0], ["Sc", "2c", "1/3", "2/3", 0.25], ["W", "2d", "2/3", "1/3", 0.25], ["O", "12i", 0.0239, 0.377, 0.6402]], "relaxed_in": "r²SCAN", "starting_structure": "a calculated one from the Alexandria database"}, "values": {"band_gap_eV": 2.5, "gap_type": "indirect", "valence_top_at": "Γ", "conduction_bottom_at": "M", "least_direct_gap_eV": 3.12, "least_direct_gap_at": "Γ", "band_gap_with_spin_orbit_eV": 2.22, "least_direct_gap_with_spin_orbit_eV": 2.66}, "ground_state": {"method": "r²SCAN", "program": "dft", "energy_above_hull_meV_per_atom": 41, "band_gap_eV": 1.82, "band_gap_with_spin_orbit_eV": 1.57, "magnetic_order": "none"}, "run_times": {"this_property": ["HSE06 single point, 2 runs (18 atoms): 14 s (32 k-points) and 18 s (48 k-points) on 16 vCPUs (AMD EPYC).", "HSE06+SOC single point (18 atoms, 32 k-points): 97 s on 16 vCPUs (AMD EPYC).", "Together these used 34 vCPU-minutes."]}}